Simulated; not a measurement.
{"material": "amorphous Bi₅₆Ta₄₄ oxide", "family": "optical oxide films and glasses", "design": {"base": "Bi", "second": "Ta", "second_percent": 44, "third": null, "third_percent": 0, "fourth": null, "fourth_percent": 0}, "nominal_atomic_percent": {"Bi": 19.05, "O": 65.99, "Ta": 14.97}, "method": "One cell of this glass, which learned potentials quenched from the melt and DFT then relaxed. One cell's values scatter about the glass's. Springs kept the hot anions from pairing. So fast a quench leaves more disorder than a real glass has, and the composition may really crystallise or unmix. VASP then calculated the cells in r²SCAN+rVV10 at one k-point, without spin. A cell counts as relaxed if no force is over 0.15 eV/Å. A learned potential proposes how the ions follow a strain or a field, and directions in which it slides are pinned. That can leave one cell's modulus a fifth too high. The moduli are Voigt's averages, an upper bound. Neighbours are counted within 1.32 times the cation's usual distance to its three nearest anions, and their means are over the cations. The mean bond length averages each kind of bond's median. The formation energy is from the elements' crystals and molecules, whose runs had their own cutoff and k-meshes, with no correction. The electrons' responses are plain r²SCAN's. The spectrum is of independent electrons on a finer mesh, with the empty bands raised by HSE06's shift. Tauc's line is fitted where α is 30,000 to 200,000 per cm, and no gap is given where it ends well below the cells' lowest transitions. The index is at 633 nm, from ε∞ in a finite field, with that spectrum's dispersion.", "check_against_measurements": {"summary": "Against measurements on dense films and bulk glasses of oxides and oxynitrides, this method's mean error, and its root-mean-square error in a change, were: density 1% low and 5% (45 cases); Young's modulus 18% low and 21% (29 cases); index 1% high and 3% (34 cases); dielectric constant κ 3% low and 37% (76 cases); Tauc gap 13% low and 23% (31 cases, and 1 with no value). Over amorphous materials of all sorts, they were 1% high and 2% for 50 bond lengths, and 1% high and 13% for 53 coordination numbers. No formation energy or thermal conductivity was compared.", "properties": {"density": {"bar": "met", "least_change_taken_as_resolved": "12%"}, "Young's modulus": {"bar": "missed, with an error in a change of 21% (23% among films), against a bar of 11% and 64% for predicting no change", "least_change_taken_as_resolved": "26%"}, "refractive index": {"bar": "missed, with an error in a change of 4.1% among films, against a bar of 3.5% and 19% for predicting no change", "least_change_taken_as_resolved": "7%"}, "dielectric constant κ": {"bar": "missed, with an error in a change of 37% (45% among films), against a bar of 15% and 90% for predicting no change", "least_change_taken_as_resolved": "57%"}, "Tauc gap": {"bar": "missed, with an error in a change of 23%, against a bar of 9% and 39% for predicting no change", "least_change_taken_as_resolved": "26%"}, "mean bond length": {"bar": "missed, with an error in a change of 2.7% among films, against a bar of 2% and 22% for predicting no change", "least_change_taken_as_resolved": "4%"}, "mean coordination number": {"bar": "missed, with an error in a change of 13% (15% among films), against a bar of 10% and 69% for predicting no change", "least_change_taken_as_resolved": "17%"}}}, "atoms_in_the_cell": {"Bi": 19, "O": 66, "Ta": 15}, "density_g_per_cm3": 8.171, "youngs_modulus_gpa": 65.984, "mean_coordination": 5.676, "mean_bond_length_angstrom": 2.168, "formation_energy_ev_per_atom": -2.261, "bulk_modulus_gpa": 42.478, "shear_modulus_gpa": 26.583, "failures": [], "structure_from_the_learned_potential": {"cubic_cell_side_angstrom": 11.71, "positions_angstrom": {"Bi": [[4.337, 8.756, 2.31], [2.499, 2.141, 3.219], [6.439, 6.096, 0.818], [0.409, 2.225, 11.582], [8.561, 3.853, 10.164], [2.641, 7.825, 7.761], [2.212, 11.149, 9.231], [10.382, 0.362, 9.283], [1.739, 7.256, 11.196], [0.548, 9.556, 2.891], [5.293, 1.831, 8.768], [6.061, 4.836, 7.42], [6.108, 8.185, 6.005], [1.654, 6.227, 3.027], [8.392, 0.027, 3.214], [10.382, 5.625, 0.891], [1.226, 1.938, 6.86], [7.191, 2.608, 1.344], [8.681, 5.355, 4.342]], "O": [[4.206, 10.32, 0.734], [0.404, 2.16, 1.975], [11.562, 10.218, 9.633], [4.569, 2.1, 10.884], [9.807, 11.02, 7.496], [7.987, 1.942, 11.044], [11.597, 7.757, 3.694], [10.567, 4.48, 2.795], [8.571, 6.709, 2.493], [7.98, 4.47, 0.639], [9.12, 11.151, 11.604], [1.315, 7.191, 6.086], [5.497, 2.709, 6.666], [5.363, 8.155, 9.242], [10.71, 3.864, 11.434], [0.848, 5.854, 1.112], [4.05, 1.449, 1.857], [11.087, 9.635, 5.337], [2.996, 9.012, 9.894], [0.991, 7.552, 9.023], [10.407, 6.037, 5.388], [4.345, 2.915, 4.371], [9.604, 3.117, 4.898], [2.139, 3.35, 11.577], [11.105, 7.471, 10.917], [2.277, 0.485, 11.519], [6.006, 0.0, 6.474], [3.855, 0.335, 4.814], [2.018, 8.244, 2.022], [10.649, 7.991, 7.466], [4.005, 6.474, 2.944], [7.643, 11.707, 9.012], [6.289, 0.305, 0.586], [0.92, 0.085, 5.811], [7.929, 7.344, 4.919], [5.161, 5.497, 5.329], [0.548, 2.755, 4.531], [9.094, 2.045, 2.303], [6.724, 3.429, 9.004], [7.996, 1.514, 6.939], [7.23, 9.394, 7.475], [6.754, 1.443, 4.071], [9.868, 3.034, 8.514], [6.536, 8.436, 1.871], [2.997, 0.486, 7.338], [5.069, 4.651, 11.618], [0.637, 1.089, 8.771], [2.814, 5.697, 10.196], [8.641, 11.174, 5.378], [6.196, 4.535, 2.772], [2.081, 9.911, 4.301], [3.903, 3.514, 8.829], [4.539, 11.187, 10.116], [7.432, 6.694, 10.671], [4.441, 7.861, 0.299], [1.87, 9.761, 7.379], [10.464, 0.535, 3.954], [6.736, 9.666, 10.7], [4.151, 9.446, 6.146], [9.056, 8.733, 9.502], [6.562, 9.375, 4.325], [9.201, 9.611, 2.909], [7.347, 6.744, 7.909], [2.852, 4.211, 2.889], [10.74, 1.541, 6.589], [7.983, 4.383, 6.561]], "Ta": [[2.835, 10.703, 5.848], [10.673, 11.431, 5.709], [4.641, 4.79, 3.701], [5.37, 1.459, 5.252], [7.69, 11.199, 7.123], [3.61, 4.053, 10.639], [7.868, 8.368, 3.196], [7.496, 11.466, 10.96], [7.303, 7.941, 9.311], [10.777, 2.687, 3.373], [4.708, 9.282, 10.699], [10.924, 8.464, 9.321], [11.288, 7.64, 5.707], [4.097, 0.549, 0.242], [9.158, 2.863, 6.776]]}}, "structure_relaxed_by_dft": {"cubic_cell_side_angstrom": 11.63, "positions_angstrom": {"Bi": [[4.263, 8.684, 2.363], [2.458, 2.097, 3.108], [6.424, 6.092, 0.863], [0.394, 2.247, 11.418], [8.489, 3.877, 10.113], [2.645, 7.741, 7.762], [2.178, 11.084, 9.178], [10.293, 0.455, 9.143], [1.783, 7.219, 11.182], [0.408, 9.469, 2.917], [5.245, 1.753, 8.674], [5.944, 4.79, 7.403], [6.092, 8.087, 5.948], [1.604, 6.156, 3.022], [8.304, 0.042, 3.13], [10.275, 5.647, 0.892], [1.27, 1.97, 6.784], [7.025, 2.612, 1.328], [8.618, 5.277, 4.331]], "O": [[4.187, 10.253, 0.773], [0.327, 2.175, 1.896], [11.542, 10.22, 9.556], [4.581, 2.075, 10.81], [9.735, 10.895, 7.411], [7.917, 1.919, 10.947], [11.397, 7.6, 3.651], [10.455, 4.482, 2.807], [8.422, 6.638, 2.431], [7.96, 4.449, 0.648], [9.173, 11.101, 11.455], [1.31, 7.112, 6.05], [5.472, 2.687, 6.59], [5.321, 8.078, 9.195], [10.604, 3.899, 11.285], [0.843, 5.764, 1.086], [4.187, 1.495, 1.883], [11.021, 9.542, 5.243], [2.975, 8.967, 9.845], [0.966, 7.452, 9.007], [10.36, 5.868, 5.451], [4.188, 2.897, 4.39], [9.524, 3.083, 4.873], [2.139, 3.371, 11.49], [11.022, 7.525, 10.938], [2.261, 0.518, 11.57], [5.94, 11.622, 6.394], [3.796, 0.305, 4.702], [1.951, 8.17, 2.025], [10.586, 7.957, 7.435], [3.981, 6.43, 2.908], [7.573, 11.615, 8.938], [6.336, 0.265, 0.665], [0.93, 0.076, 5.767], [8.014, 7.366, 4.903], [5.131, 5.473, 5.28], [0.568, 2.703, 4.471], [8.983, 2.057, 2.294], [6.623, 3.408, 8.97], [7.942, 1.505, 6.93], [7.167, 9.313, 7.434], [6.676, 1.468, 3.982], [9.822, 2.977, 8.504], [6.471, 8.391, 1.868], [3.018, 0.503, 7.245], [5.093, 4.571, 11.573], [0.686, 1.17, 8.731], [2.913, 5.701, 10.094], [8.576, 11.122, 5.299], [6.159, 4.453, 2.771], [2.041, 9.805, 4.27], [3.823, 3.437, 8.739], [4.538, 11.129, 10.088], [7.445, 6.666, 10.632], [4.363, 7.797, 0.324], [1.874, 9.705, 7.365], [10.404, 0.541, 3.889], [6.715, 9.601, 10.642], [4.124, 9.318, 6.094], [9.005, 8.728, 9.428], [6.539, 9.341, 4.279], [9.209, 9.55, 2.801], [7.29, 6.674, 7.861], [2.824, 4.178, 2.786], [10.675, 1.509, 6.585], [7.899, 4.354, 6.54]], "Ta": [[2.819, 10.608, 5.792], [10.61, 11.35, 5.649], [4.582, 4.737, 3.668], [5.297, 1.439, 5.176], [7.637, 11.112, 7.045], [3.632, 4.02, 10.554], [7.853, 8.338, 3.16], [7.51, 11.424, 10.895], [7.27, 7.898, 9.25], [10.689, 2.653, 3.316], [4.707, 9.226, 10.662], [10.877, 8.457, 9.301], [11.185, 7.523, 5.694], [4.098, 0.549, 0.285], [9.098, 2.865, 6.749]]}}, "run_times": ["melt and quench on the learned potential PET-MAD-S 1.6 (with VASP's single points, to correct its pressure), 6 runs (100 atoms): 6,060 to 10,302 s each on 4 vCPUs (AMD EPYC).", "r²SCAN+rVV10 relaxation in VASP, 6 runs (100 atoms): 539 to 1,971 s each on 16 vCPUs (AMD EPYC, Intel Xeon).", "r²SCAN response to a field in VASP, 3 runs (100 atoms): 2,204 to 5,669 s each on 16 vCPUs (AMD EPYC).", "r²SCAN response to a field in VASP (again, by damped steps, as the Born charges had missed their sum rule), 2 runs (100 atoms): 3,600 to 5,499 s each on 16 vCPUs (AMD EPYC).", "r²SCAN+rVV10 force constants in VASP (100 atoms): 982 s on 16 vCPUs (AMD EPYC).", "r²SCAN+rVV10 elastic constants in VASP, 6 runs (100 atoms): 916 to 1,858 s each on 16 vCPUs (AMD EPYC).", "HSE06 levels in VASP, 4 runs (100 atoms): 256 to 411 s each on 16 vCPUs (AMD EPYC, Intel Xeon).", "r²SCAN optical spectrum in VASP, 4 runs (100 atoms): 617 to 999 s each on 16 vCPUs (AMD EPYC, Intel Xeon).", "r²SCAN response to a field in VASP, with no result: 7,235 s on 16 vCPUs (AMD EPYC).", "r²SCAN response to a field in VASP (again, by damped steps, as the Born charges had missed their sum rule), with no result: 3,715 s on 16 vCPUs (AMD EPYC)."]}